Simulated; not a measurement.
{"formula": "InF3", "space_group": "Pnma", "property": "relaxed structure and formation energy", "method": {"name": "r²SCAN", "program": "dft", "known_error": "On oxides and halides in our tests, it missed measured formation enthalpies by 0.07 eV per atom and volumes by 1% on average. Its competing phases and elements may have used any of our builds. Put on one zero, their energies agreed within 0.13 meV per atom in nine of ten, but about one magnetic run in fifty ended in another state."}, "notes": ["A learned potential took the relaxation's first steps, and DFT finished it. No distortion of lower symmetry was looked for, except any that an order of spins or orbitals brings, so the crystal may be unstable against one.", "The hull is built from a list of measured and predicted phases of these elements, in the same method. Most of those were relaxed by a learned potential and then loosely by DFT, which in a few left the potential's cell as it was.", "A label such as F1 counts that element's sites, in the structure's order.", "The formation energy is relative to tetragonal In and F₂ molecules.", "The gap of a halide in r²SCAN is typically 25 to 35% too narrow, by our tests."], "values": {"formation_energy_eV_per_atom": -2.784, "energy_above_hull_meV_per_atom": 20, "cohesive_energy_eV_per_atom": 4.04, "band_gap_eV": 4.12, "gap_is_direct": true, "least_direct_gap_eV": 4.12, "density_g_per_cm3": 6.24, "volume_Å3_per_atom": 11.44, "magnetic_order": "none", "dimensions_of_bonding": 3, "is_polar": false, "nearest_neighbours_Å": {"In–F": 2.06}, "neighbours": {"In": "8 F at 2.06 to 2.39 Å", "F1": "2 In at 2.06 and 2.09 Å (143° apart)", "F2": "3 In (1 at 2.15, 1 at 2.20 and 1 at 2.39 Å)"}, "shortest_distances_of_other_pairs_Å": {"In–In": 3.46}, "lowest_mixture_of_other_formulas": [{"formula": "InF2", "space_group": "C2/c", "share_of_atoms": 0.75, "formation_energy_eV_per_atom": -2.498, "structure_is_from": "Alexandria"}, {"formula": "F2", "space_group": "C2/c", "share_of_atoms": 0.25, "formation_energy_eV_per_atom": -0.048, "structure_is_from": "the Materials Project"}], "energy_above_that_mixture_meV_per_atom": -899}, "measured": ["Measured on InF3 (R-3c): band gap 8.2 eV.", "Measured on InF3 (R-3c): cohesive energy 4.31 eV per atom (heats of formation).", "Measured on InF3 (hexagonal, R-3c): density 4.39 g/cm³ (298 K).", "Measured on InF3 (R-3c): formation enthalpy -1189 kJ/mol.", "Measured on InF3 (R-3c): volume 15.19 Å³/atom (diffraction)."], "structure": {"cell": {"a": 5.641, "b": 6.826, "c": 4.752}, "sites": [["In", "4c", 0.1319, 0.25, 0.0384], ["F", "4c", 0.4612, 0.25, 0.8524], ["F", "8d", 0.1604, 0.5688, 0.8324]], "relaxed_in": "r²SCAN", "before_relaxation": {"source": "a calculated one from the Open Quantum Materials Database", "space_group": "Pnma", "cell": {"a": 5.608, "b": 6.734, "c": 4.672}, "sites": [["In", "4c", 0.131, 0.25, 0.0374], ["F", "4c", 0.4726, 0.25, 0.8701], ["F", "8d", 0.1668, 0.566, 0.8413]]}}, "notes_on_the_results": {"notes": ["Through its 8 F, In shares edges with 4 In, and corners with 6 In.", "The crystal lies 20 meV per atom above another structure of this formula, a measured one (COD 1535574) in space group R-3c. That structure has a formation energy of −2.804 eV per atom and 14.6 Å³ per atom, and is listed with 8 atoms in its primitive cell. On its own mesh of k-points, that structure's gap is 5.1 eV in r²SCAN.", "The relaxed crystal is itself among the listed phases, one built by analogy with a form of TlF₃.", "No moments survive from a start with parallel spins.", "The band gap is direct, at Γ. The valence bands are as high at a point near k = (0, 0, 0.24), to within 0.01 eV. Here k is in the reciprocal axes of the conventional cell."]}, "run_times": {"relaxation_and_ground_state": ["The learned potential PET-MAD, first guess at the structure, which DFT may not use (16 atoms): 12 s on 4 vCPUs (AMD EPYC).", "r²SCAN single point, 2 runs (16 atoms): 7 s (200 k-points) and 17 s (48 k-points, spin-polarised) on 4 vCPUs.", "r²SCAN relaxation (16 atoms, 48 k-points, 5 steps): 7 s on 4 vCPUs (AMD EPYC).", "r²SCAN single point with band energies (16 atoms, 48 k-points, bands at 91 k-points): 12 s on 16 vCPUs (Intel Xeon).", "r²SCAN single point with band energies (16 atoms, 48 k-points, bands at 35 k-points): 15 s on 4 vCPUs (Intel Xeon).", "Together these used 7.1 vCPU-minutes."]}}